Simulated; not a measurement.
{"formula": "Sc4AsSe4", "space_group": "I4/m", "property": "electric field gradients and quadrupole couplings", "method": {"name": "r²SCAN", "program": "dft", "known_error": "In our tests on 74 crystals, 83 quadrupole couplings of various elements lay typically 10% from the measured ones, and within 25% four times in five, though small ones can be far off."}, "notes": ["The gradients are for atoms at rest. Vzz is the tensor's principal value of largest size. A coupling is the size of eQVzz/h, for the isotope's tabulated quadrupole moment Q (Stone, IAEA, INDC(NDS)-0833, 2021)."], "caution": "Some of these results are doubtful; see the notes after them.", "values": {"sites": {"Sc": {"Vzz_1e21_V_per_m2": 1.61, "asymmetry": 0.49, "isotope": "45Sc", "quadrupole_coupling_size_MHz": 8.56, "highest_NQR_line_MHz": 1.79}, "As": {"Vzz_1e21_V_per_m2": 8.07, "asymmetry": 0.0, "Vzz_axis": "along c", "isotope": "75As", "quadrupole_coupling_size_MHz": 60.7, "highest_NQR_line_MHz": 30.3}, "Se": {"Vzz_1e21_V_per_m2": -4.67, "asymmetry": 0.04}}}, "structure": {"cell": {"a": 8.592, "c": 5.477}, "sites": [["Sc", "8h", 0.0975, 0.2881, 0], ["As", "2a", 0, 0, 0], ["Se", "8h", 0.1968, 0.5989, 0]], "relaxed_in": "r²SCAN", "starting_structure": "a calculated one from the Alexandria database"}, "ground_state": {"method": "r²SCAN", "program": "dft", "energy_above_hull_meV_per_atom": 78, "magnetic_order": "none"}, "notes_on_the_results": {"notes": ["By Löwdin's projections, As's p orbital along the axis of Vzz holds 1.32 electrons, and the two across it 1.38 each on average. These counts move charge from anions to cations, so they compare only between sites with like neighbours, and to about 0.03 electron. In our tests an imbalance of under 0.2 electron followed the gradient poorly.", "At Sc and Se, a coarser mesh of k-points may change the gradient by up to a quarter, or by 0.04 × 10²¹ V/m² where it is small."]}, "run_times": {"this_property": ["r²SCAN single point with electric field gradients, 2 runs (9 atoms): 12 s (1,215 k-points) and 18 s (2,048 k-points) on 16 vCPUs (AMD EPYC).", "r²SCAN single point (9 atoms, 500 k-points): 26 s on 4 vCPUs (AMD EPYC).", "Together these used 9.7 vCPU-minutes."]}}